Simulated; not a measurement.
{"material": "amorphous Mg₀.₈Al₀.₂O₁.₁ on SiGe₃", "family": "amorphous insulators on silicon, germanium and other cubic channels", "design": {"channel": "SiGe3", "host": "Mg", "guest": "Al", "share": 0.2, "nitrogen": 0}, "what": "one periodic stack of amorphous Mg₀.₈Al₀.₂O₁.₁ and SiGe₃(001), with two interfaces", "formula": "Al14Mg56Ge64O93Si24", "method": "A stack is periodic, with two abrupt interfaces on SiGe₃(001), and has no native oxide, interlayer, hydrogen or fixed charge. The insulator has just enough extra anions to take the electrons of the faces' cut bonds. The channel is an unstrained, ordered cell of eight atoms, and not a random alloy. The insulator was melted and quenched between the faces by the learned potential PET-MAD, with every mass set to 25 u, under restraints that keep the channel whole, its back bonds free of anions, the anions apart and the film unpolarised. Then r²SCAN relaxed it for up to about eight steps at one k-point, with the channel's inner planes held, and lined up the two sides by the potentials at their atoms. The insulator's edges are medians over 6 cells of the glass alone, which PET-MAD quenched and r²SCAN relaxed. They are from PBE0 with 1/ε∞ of exact exchange, in one snapshot of PET-MAD's zero-point and 300 K vibrations. The channel's edges are HSE06's at r²SCAN's lattice, with the valence edge raised as spin–orbit coupling raises r²SCAN's. The code is our DFT code, but for the channel's lattice and spin–orbit shift and the glass's ε∞, which are VASP's.", "check_against_measurements": {"summary": "This method failed its check, against internal photoemission from one group on 12 channels and photoemission from seven groups on silicon. Between channels, a change in the insulator's conduction edge over the channel's valence edge was 0.68 eV off (root mean square), where 0.5 was allowed and predicting no change gives 0.70. A change of insulator was 0.69 eV off for electrons, against 0.64, and 0.87 for holes, against 0.92. Without silica, both were about twice as far off as predicting no change. Against internal photoemission, the conduction edges of insulators other than silica lay 0.5 eV too low on silicon, on average, and 0.5 eV too high on germanium. Barriers for holes were 0.7 eV too high on average, and Al₂O₃'s and HfO₂'s on silicon 0.9 to 2.3 eV too high. Nine of the alloy channels weren't compared, SiGe among them. The channel's gap, which the barrier for electrons subtracts, is unchecked, as are the density, the permittivity and the bonds.", "properties": {}}, "caveats": ["The potential feels no long-range field, and it sets where the ions near the interface end up, and so the interface's dipole. Melting eight pairs again in r²SCAN moved their mean barriers by up to 0.7 eV, and the standard errors leave that out.", "A stack has a gap if r²SCAN gives it over 0.3 eV at its one k-point. The others are averaged in, and the mean is unsound if they are the majority.", "By our own rule, a cell is partly crystallised if its cations' strongest Bragg peak is over half a perfect crystal's. Glassy ones have 0.15 to 0.4 of it, and some lie between.", "The hybrid's gaps of these glasses can miss those of real films by about 2 eV either way. Silica's is 9.9 eV against a measured 8.9 (Afanas'ev and Stesmans, 2000)."], "this_stack": {"electron_barrier_ev": 1.947, "hole_barrier_ev": 3.302, "r2scan_gap_at_one_k_point_ev": 1.222}, "mean_of_all_stacks": {"electron_barrier_ev": 1.978, "hole_barrier_ev": 3.273, "percent_with_a_gap": 100.0}, "partly_crystallised": false, "strongest_bragg_peak_of_the_cations": 0.263, "mean_atom_of_the_channel_faces": {"bonds_to_insulator_anions": 2.0, "bonds_to_insulator_cations": 0.062, "bonds_along_the_face": 0.0, "share_with_under_four_bonds": 0.0}, "largest_force_left_ev_angstrom": 0.056, "quench_ps": 13.8, "structure_from_learned_potential": {"lattice_angstrom": [[11.229, 0.0, 0.0], [0.0, 11.229, 0.0], [0.0, 0.0, 31.857]], "sites_fractional": [["Ge", 0.0299, 0.0286, 0.4442], ["Ge", 0.2362, 0.2528, 0.4343], ["Ge", 0.0351, 0.5307, 0.4403], ["Ge", 0.2469, 0.741, 0.441], ["Ge", 0.5334, 0.0064, 0.4326], ["Ge", 0.7377, 0.2361, 0.4379], ["Ge", 0.526, 0.5199, 0.4428], ["Ge", 0.7373, 0.7463, 0.4405], ["Ge", 0.3789, 0.1254, 0.3966], ["Ge", 0.3722, 0.6158, 0.397], ["Ge", 0.8801, 0.1223, 0.3973], ["Ge", 0.8743, 0.6236, 0.3991], ["Si", 0.1271, 0.3883, 0.3922], ["Si", 0.1333, 0.8824, 0.399], ["Si", 0.6319, 0.3816, 0.3964], ["Si", 0.6397, 0.8735, 0.3893], ["Si", 0.2521, 0.0014, 0.3536], ["Si", 0.2526, 0.5011, 0.3506], ["Si", 0.7577, 0.0035, 0.351], ["Si", 0.7537, 0.5013, 0.3532], ["Ge", 0.0007, 0.2544, 0.3531], ["Ge", 0.002, 0.7558, 0.3557], ["Ge", 0.5031, 0.2562, 0.3536], ["Ge", 0.4993, 0.7484, 0.3531], ["Ge", 0.1264, 0.1236, 0.3084], ["Ge", 0.3736, 0.3764, 0.3084], ["Ge", 0.1264, 0.6236, 0.3084], ["Ge", 0.3736, 0.8764, 0.3084], ["Ge", 0.6264, 0.1236, 0.3084], ["Ge", 0.8736, 0.3764, 0.3084], ["Ge", 0.6264, 0.6236, 0.3084], ["Ge", 0.8736, 0.8764, 0.3084], ["Ge", 0.0014, 0.9986, 0.2634], ["Ge", 0.2486, 0.2514, 0.2634], ["Ge", 0.0014, 0.4986, 0.2634], ["Ge", 0.2486, 0.7514, 0.2634], ["Ge", 0.5014, 0.9986, 0.2634], ["Ge", 0.7486, 0.2514, 0.2634], ["Ge", 0.5014, 0.4986, 0.2634], ["Ge", 0.7486, 0.7514, 0.2634], ["Ge", 0.3736, 0.1236, 0.2193], ["Ge", 0.3736, 0.6236, 0.2193], ["Ge", 0.8736, 0.1236, 0.2193], ["Ge", 0.8736, 0.6236, 0.2193], ["Si", 0.1264, 0.3764, 0.2193], ["Si", 0.1264, 0.8764, 0.2193], ["Si", 0.6264, 0.3764, 0.2193], ["Si", 0.6264, 0.8764, 0.2193], ["Si", 0.2486, 0.9986, 0.1762], ["Si", 0.2486, 0.4986, 0.1762], ["Si", 0.7486, 0.9986, 0.1762], ["Si", 0.7486, 0.4986, 0.1762], ["Ge", 0.0014, 0.2514, 0.1762], ["Ge", 0.0014, 0.7514, 0.1762], ["Ge", 0.5014, 0.2514, 0.1762], ["Ge", 0.5014, 0.7514, 0.1762], ["Ge", 0.1264, 0.1236, 0.1322], ["Ge", 0.3736, 0.3764, 0.1322], ["Ge", 0.1264, 0.6236, 0.1322], ["Ge", 0.3736, 0.8764, 0.1322], ["Ge", 0.6264, 0.1236, 0.1322], ["Ge", 0.8736, 0.3764, 0.1322], ["Ge", 0.6264, 0.6236, 0.1322], ["Ge", 0.8736, 0.8764, 0.1322], ["Ge", 0.9978, 0.9989, 0.0864], ["Ge", 0.2508, 0.2564, 0.085], ["Ge", 0.0004, 0.4979, 0.0854], ["Ge", 0.2533, 0.7496, 0.0874], ["Ge", 0.498, 0.0028, 0.0856], ["Ge", 0.7506, 0.2553, 0.0848], ["Ge", 0.5031, 0.4956, 0.0837], ["Ge", 0.745, 0.7597, 0.0855], ["Ge", 0.3824, 0.1351, 0.0399], ["Ge", 0.3678, 0.6192, 0.0406], ["Ge", 0.8703, 0.1231, 0.0405], ["Ge", 0.8747, 0.632, 0.0437], ["Si", 0.1287, 0.3794, 0.0389], ["Si", 0.1365, 0.8823, 0.0459], ["Si", 0.6432, 0.3873, 0.037], ["Si", 0.6186, 0.8852, 0.0391], ["Si", 0.2348, 0.0248, 0.003], ["Si", 0.2335, 0.5162, 0.9934], ["Si", 0.7327, 0.0164, 0.9955], ["Si", 0.7346, 0.5516, 0.9955], ["Ge", 0.016, 0.2335, 0.9967], ["Ge", 0.0336, 0.7333, 0.0041], ["Ge", 0.5386, 0.2395, 0.9931], ["Ge", 0.5001, 0.7398, 0.9965], ["O", 0.6373, 0.1175, 0.4535], ["O", 0.3945, 0.1318, 0.792], ["O", 0.5481, 0.2203, 0.5285], ["Mg", 0.0701, 0.6493, 0.9177], ["Mg", 0.8913, 0.3953, 0.5177], ["O", 0.0567, 0.0632, 0.5771], ["Mg", 0.4859, 0.1624, 0.6774], ["Mg", 0.7124, 0.2632, 0.544], ["Mg", 0.0727, 0.2538, 0.8015], ["O", 0.8784, 0.1831, 0.6468], ["O", 0.0822, 0.0862, 0.8124], ["Al", 0.7456, 0.2683, 0.6481], ["O", 0.8727, 0.9514, 0.8028], ["Mg", 0.5799, 0.3567, 0.8905], ["O", 0.4426, 0.4591, 0.8734], ["O", 0.0052, 0.7802, 0.9527], ["O", 0.053, 0.9202, 0.6518], ["Mg", 0.4193, 0.3206, 0.5116], ["Mg", 0.7185, 0.0315, 0.5941], ["O", 0.285, 0.9397, 0.6801], ["O", 0.3074, 0.635, 0.8032], ["Mg", 0.1415, 0.4701, 0.7521], ["O", 0.2435, 0.5719, 0.718], ["O", 0.3582, 0.9487, 0.8759], ["O", 0.006, 0.302, 0.8589], ["Mg", 0.9993, 0.6964, 0.7616], ["O", 0.1326, 0.1204, 0.9865], ["Al", 0.4695, 0.8545, 0.9007], ["O", 0.2975, 0.4775, 0.9501], ["O", 0.0086, 0.4397, 0.6197], ["Mg", 0.5839, 0.3844, 0.7221], ["O", 0.1169, 0.7806, 0.725], ["O", 0.81, 0.9035, 0.6219], ["O", 0.531, 0.5378, 0.6934], ["Mg", 0.3897, 0.1205, 0.8565], ["O", 0.7483, 0.4509, 0.548], ["Mg", 0.2142, 0.0285, 0.7804], ["O", 0.0686, 0.0438, 0.9035], ["O", 0.8082, 0.5439, 0.9527], ["Mg", 0.0985, 0.2146, 0.9021], ["Al", 0.4341, 0.8957, 0.6881], ["Mg", 0.1646, 0.3569, 0.5319], ["Mg", 0.358, 0.486, 0.686], ["O", 0.6645, 0.2156, 0.6044], ["O", 0.2855, 0.9311, 0.5875], ["O", 0.6466, 0.1196, 0.9714], ["Mg", 0.4502, 0.5241, 0.8117], ["Mg", 0.0663, 0.6373, 0.5287], ["O", 0.7909, 0.2917, 0.4849], ["Mg", 0.3518, 0.2759, 0.7531], ["Mg", 0.9651, 0.9376, 0.9337], ["Mg", 0.3198, 0.8026, 0.8354], ["O", 0.7857, 0.7944, 0.4885], ["O", 0.825, 0.9923, 0.7184], ["Al", 0.4344, 0.9849, 0.6013], ["Al", 0.9524, 0.1148, 0.5395], ["O", 0.6249, 0.913, 0.7965], ["O", 0.7068, 0.1934, 0.7799], ["Mg", 0.3536, 0.3455, 0.9152], ["O", 0.4424, 0.769, 0.7208], ["Mg", 0.0097, 0.2594, 0.6134], ["O", 0.6215, 0.6374, 0.9857], ["O", 0.1256, 0.7866, 0.5552], ["O", 0.5977, 0.6783, 0.5384], ["Mg", 0.469, 0.9658, 0.7731], ["O", 0.7522, 0.428, 0.7368], ["O", 0.7641, 0.4271, 0.6473], ["Mg", 0.9625, 0.0217, 0.854], ["O", 0.3135, 0.8879, 0.7824], ["Mg", 0.4986, 0.2572, 0.5859], ["O", 0.9457, 0.2346, 0.7541], ["O", 0.1773, 0.5196, 0.5573], ["O", 0.7292, 0.6796, 0.8748], ["Mg", 0.1688, 0.035, 0.625], ["Al", 0.9749, 0.4486, 0.8422], ["O", 0.8376, 0.7102, 0.7838], ["Mg", 0.3535, 0.5049, 0.5803], ["O", 0.9107, 0.6583, 0.6566], ["O", 0.9946, 0.2718, 0.5456], ["Mg", 0.858, 0.5427, 0.6068], ["O", 0.5205, 0.9374, 0.4815], ["O", 0.4901, 0.8771, 0.6375], ["O", 0.33, 0.7749, 0.4844], ["O", 0.1275, 0.6113, 0.9796], ["O", 0.1454, 0.201, 0.6492], ["O", 0.272, 0.3267, 0.481], ["O", 0.5962, 0.6638, 0.4514], ["O", 0.8026, 0.9436, 0.9596], ["O", 0.2696, 0.4594, 0.6341], ["Mg", 0.2362, 0.0217, 0.9123], ["O", 0.5259, 0.457, 0.5866], ["Mg", 0.7633, 0.7623, 0.6565], ["Al", 0.6054, 0.519, 0.543], ["Al", 0.1397, 0.9137, 0.6982], ["O", 0.2953, 0.9611, 0.964], ["Mg", 0.8643, 0.5104, 0.693], ["Al", 0.5635, 0.6689, 0.7269], ["O", 0.562, 0.9742, 0.5686], ["O", 0.2153, 0.653, 0.8827], ["O", 0.1213, 0.6552, 0.4613], ["O", 0.8541, 0.4256, 0.808], ["O", 0.3292, 0.321, 0.5663], ["O", 0.7992, 0.1182, 0.8736], ["Mg", 0.6047, 0.0571, 0.516], ["Mg", 0.7522, 0.8312, 0.9098], ["O", 0.4647, 0.738, 0.8622], ["O", 0.5138, 0.0191, 0.7138], ["O", 0.0007, 0.5468, 0.7287], ["O", 0.9767, 0.2681, 0.9445], ["Mg", 0.7699, 0.726, 0.545], ["O", 0.4842, 0.3746, 0.7758], ["Mg", 0.5376, 0.7482, 0.5956], ["O", 0.5507, 0.1924, 0.8637], ["O", 0.6448, 0.2327, 0.6905], ["Al", 0.1719, 0.6178, 0.8309], ["O", 0.4452, 0.7525, 0.9436], ["O", 0.3764, 0.6841, 0.5855], ["Mg", 0.9099, 0.7834, 0.8333], ["O", 0.0728, 0.7298, 0.8159], ["O", 0.8994, 0.8733, 0.8829], ["Mg", 0.0933, 0.6433, 0.6863], ["O", 0.1056, 0.0406, 0.7287], ["O", 0.1483, 0.6771, 0.6271], ["Mg", 0.7581, 0.5576, 0.7811], ["Mg", 0.7654, 0.8543, 0.7565], ["Al", 0.2461, 0.7657, 0.5903], ["O", 0.1073, 0.4812, 0.8142], ["O", 0.9506, 0.557, 0.8813], ["Mg", 0.3804, 0.6094, 0.9029], ["Al", 0.7953, 0.5505, 0.8976], ["Mg", 0.8582, 0.2716, 0.8946], ["O", 0.9188, 0.6614, 0.565], ["O", 0.5034, 0.2975, 0.9434], ["Mg", 0.6481, 0.0925, 0.9054], ["Mg", 0.988, 0.7744, 0.612], ["O", 0.5123, 0.4712, 0.497], ["O", 0.0136, 0.4817, 0.4919], ["Mg", 0.615, 0.7475, 0.8294], ["O", 0.3961, 0.3065, 0.6921], ["O", 0.585, 0.622, 0.7821], ["Mg", 0.7328, 0.0429, 0.8215], ["O", 0.7431, 0.4043, 0.8879], ["O", 0.4139, 0.1337, 0.622], ["O", 0.1331, 0.1463, 0.4529], ["Mg", 0.6858, 0.0934, 0.7255], ["O", 0.6922, 0.7438, 0.7118], ["Al", 0.1385, 0.5207, 0.6112], ["Mg", 0.2912, 0.2824, 0.6327], ["Mg", 0.0905, 0.2096, 0.7095], ["Mg", 0.5493, 0.2358, 0.8045], ["Mg", 0.2846, 0.727, 0.7486], ["Mg", 0.615, 0.5175, 0.6375], ["Mg", 0.9537, 0.0505, 0.7617], ["Al", 0.8172, 0.314, 0.7695], ["O", 0.0089, 0.0096, 0.4992], ["Mg", 0.1381, 0.9493, 0.5407], ["O", 0.1819, 0.299, 0.7534], ["O", 0.6066, 0.9246, 0.9005], ["O", 0.7949, 0.0994, 0.5431], ["O", 0.6816, 0.6621, 0.615], ["Mg", 0.8989, 0.0072, 0.6612], ["O", 0.2734, 0.2001, 0.8947], ["Mg", 0.4996, 0.7682, 0.4964]]}, "structure_after_r2scan": {"lattice_angstrom": [[11.229, 0.0, 0.0], [0.0, 11.229, 0.0], [0.0, 0.0, 31.857]], "sites_fractional": [["Ge", 0.0257, 0.0251, 0.4442], ["Ge", 0.2299, 0.2477, 0.4354], ["Ge", 0.0273, 0.5252, 0.4405], ["Ge", 0.2408, 0.7336, 0.443], ["Ge", 0.5276, 0.0027, 0.4326], ["Ge", 0.7316, 0.2295, 0.4395], ["Ge", 0.5229, 0.5158, 0.4434], ["Ge", 0.731, 0.7423, 0.441], ["Ge", 0.3746, 0.1235, 0.3977], ["Ge", 0.3686, 0.6128, 0.3981], ["Ge", 0.8756, 0.1201, 0.398], ["Ge", 0.8708, 0.622, 0.3993], ["Si", 0.1252, 0.3848, 0.393], ["Si", 0.1324, 0.879, 0.4005], ["Si", 0.6305, 0.3779, 0.3976], ["Si", 0.6358, 0.8716, 0.3901], ["Si", 0.2495, 0.999, 0.3538], ["Si", 0.2504, 0.4987, 0.3507], ["Si", 0.7549, 0.0008, 0.351], ["Si", 0.7516, 0.499, 0.3532], ["Ge", 0.9983, 0.2518, 0.3531], ["Ge", 0.0012, 0.7543, 0.3558], ["Ge", 0.501, 0.2539, 0.3539], ["Ge", 0.4973, 0.7454, 0.3532], ["Ge", 0.1264, 0.1236, 0.3084], ["Ge", 0.3736, 0.3764, 0.3084], ["Ge", 0.1264, 0.6236, 0.3084], ["Ge", 0.3736, 0.8764, 0.3084], ["Ge", 0.6264, 0.1236, 0.3084], ["Ge", 0.8736, 0.3764, 0.3084], ["Ge", 0.6264, 0.6236, 0.3084], ["Ge", 0.8736, 0.8764, 0.3084], ["Ge", 0.0014, 0.9986, 0.2634], ["Ge", 0.2486, 0.2514, 0.2634], ["Ge", 0.0014, 0.4986, 0.2634], ["Ge", 0.2486, 0.7514, 0.2634], ["Ge", 0.5014, 0.9986, 0.2634], ["Ge", 0.7486, 0.2514, 0.2634], ["Ge", 0.5014, 0.4986, 0.2634], ["Ge", 0.7486, 0.7514, 0.2634], ["Ge", 0.3736, 0.1236, 0.2193], ["Ge", 0.3736, 0.6236, 0.2193], ["Ge", 0.8736, 0.1236, 0.2193], ["Ge", 0.8736, 0.6236, 0.2193], ["Si", 0.1264, 0.3764, 0.2193], ["Si", 0.1264, 0.8764, 0.2193], ["Si", 0.6264, 0.3764, 0.2193], ["Si", 0.6264, 0.8764, 0.2193], ["Si", 0.2486, 0.9986, 0.1762], ["Si", 0.2486, 0.4986, 0.1762], ["Si", 0.7486, 0.9986, 0.1762], ["Si", 0.7486, 0.4986, 0.1762], ["Ge", 0.0014, 0.2514, 0.1762], ["Ge", 0.0014, 0.7514, 0.1762], ["Ge", 0.5014, 0.2514, 0.1762], ["Ge", 0.5014, 0.7514, 0.1762], ["Ge", 0.1264, 0.1236, 0.1322], ["Ge", 0.3736, 0.3764, 0.1322], ["Ge", 0.1264, 0.6236, 0.1322], ["Ge", 0.3736, 0.8764, 0.1322], ["Ge", 0.6264, 0.1236, 0.1322], ["Ge", 0.8736, 0.3764, 0.1322], ["Ge", 0.6264, 0.6236, 0.1322], ["Ge", 0.8736, 0.8764, 0.1322], ["Ge", 0.9973, 0.9973, 0.0872], ["Ge", 0.2502, 0.2542, 0.086], ["Ge", 1.0, 0.4964, 0.0865], ["Ge", 0.2529, 0.748, 0.0884], ["Ge", 0.4969, 0.0016, 0.087], ["Ge", 0.7504, 0.2533, 0.0854], ["Ge", 0.5023, 0.4941, 0.0846], ["Ge", 0.7442, 0.7579, 0.0866], ["Ge", 0.3781, 0.1294, 0.0413], ["Ge", 0.3626, 0.6131, 0.042], ["Ge", 0.865, 0.1153, 0.0413], ["Ge", 0.8718, 0.6283, 0.0451], ["Si", 0.1229, 0.3721, 0.0405], ["Si", 0.1334, 0.8778, 0.0469], ["Si", 0.6384, 0.3821, 0.0377], ["Si", 0.6122, 0.8783, 0.0412], ["Si", 0.2312, 0.0193, 0.0044], ["Si", 0.226, 0.508, 0.9961], ["Si", 0.7227, 0.0079, 0.9981], ["Si", 0.7303, 0.5457, 0.998], ["Ge", 0.0108, 0.2252, 0.9986], ["Ge", 0.0303, 0.7281, 0.006], ["Ge", 0.531, 0.233, 0.9956], ["Ge", 0.4946, 0.7322, 0.9988], ["O", 0.6311, 0.111, 0.4547], ["O", 0.375, 0.1116, 0.794], ["O", 0.5375, 0.2081, 0.5295], ["Mg", 0.0516, 0.6337, 0.9195], ["Mg", 0.8815, 0.3847, 0.5201], ["O", 0.0398, 0.0439, 0.5782], ["Mg", 0.4672, 0.1411, 0.6796], ["Mg", 0.7006, 0.2506, 0.5463], ["Mg", 0.0509, 0.2327, 0.803], ["O", 0.8622, 0.1658, 0.6506], ["O", 0.0635, 0.0666, 0.8154], ["Al", 0.7279, 0.249, 0.6509], ["O", 0.8517, 0.9335, 0.806], ["Mg", 0.5629, 0.3411, 0.8918], ["O", 0.4249, 0.4423, 0.8753], ["O", 0.9994, 0.7703, 0.9545], ["O", 0.0324, 0.9014, 0.6537], ["Mg", 0.413, 0.313, 0.5127], ["Mg", 0.7008, 0.0156, 0.5953], ["O", 0.265, 0.9182, 0.6831], ["O", 0.288, 0.6163, 0.8058], ["Mg", 0.1179, 0.4486, 0.7537], ["O", 0.2212, 0.5505, 0.7205], ["O", 0.3386, 0.9318, 0.8779], ["O", 0.9861, 0.2841, 0.8607], ["Mg", 0.9782, 0.6761, 0.764], ["O", 0.1303, 0.1166, 0.9889], ["Al", 0.4513, 0.8405, 0.903], ["O", 0.2878, 0.4656, 0.9529], ["O", 0.9909, 0.4227, 0.6224], ["Mg", 0.5616, 0.3631, 0.7239], ["O", 0.0947, 0.7601, 0.7269], ["O", 0.7864, 0.8868, 0.6242], ["O", 0.5099, 0.5167, 0.6959], ["Mg", 0.3701, 0.1024, 0.8581], ["O", 0.7367, 0.4379, 0.5514], ["Mg", 0.1929, 0.0067, 0.7824], ["O", 0.0498, 0.0294, 0.9065], ["O", 0.8035, 0.538, 0.9552], ["Mg", 0.0823, 0.1994, 0.9029], ["Al", 0.4143, 0.8747, 0.6896], ["Mg", 0.1574, 0.3353, 0.5343], ["Mg", 0.3367, 0.4667, 0.6884], ["O", 0.6493, 0.1976, 0.6065], ["O", 0.2681, 0.9125, 0.5897], ["O", 0.6368, 0.1118, 0.9746], ["Mg", 0.4285, 0.503, 0.8128], ["Mg", 0.0512, 0.6208, 0.5302], ["O", 0.7817, 0.28, 0.4877], ["Mg", 0.33, 0.255, 0.7549], ["Mg", 0.9461, 0.9225, 0.9355], ["Mg", 0.3011, 0.7828, 0.8376], ["O", 0.7767, 0.787, 0.4899], ["O", 0.804, 0.9704, 0.721], ["Al", 0.4175, 0.9666, 0.6026], ["Al", 0.9396, 0.1002, 0.5403], ["O", 0.6036, 0.8925, 0.7994], ["O", 0.6854, 0.1727, 0.7823], ["Mg", 0.3375, 0.3301, 0.9172], ["O", 0.4228, 0.7478, 0.7225], ["Mg", 0.9913, 0.2435, 0.6161], ["O", 0.6178, 0.6324, 0.9884], ["O", 0.1096, 0.7682, 0.5572], ["O", 0.5867, 0.6673, 0.5406], ["Mg", 0.4483, 0.9447, 0.7749], ["O", 0.7291, 0.4077, 0.7393], ["O", 0.7444, 0.4074, 0.6501], ["Mg", 0.9426, 0.0048, 0.8564], ["O", 0.2931, 0.8672, 0.7847], ["Mg", 0.483, 0.2345, 0.5868], ["O", 0.9231, 0.2139, 0.757], ["O", 0.1599, 0.4997, 0.559], ["O", 0.7082, 0.6621, 0.8783], ["Mg", 0.1482, 0.0154, 0.6266], ["Al", 0.9542, 0.4303, 0.8436], ["O", 0.8165, 0.6908, 0.7873], ["Mg", 0.3377, 0.4867, 0.5824], ["O", 0.8918, 0.6408, 0.6589], ["O", 0.9833, 0.2568, 0.5474], ["Mg", 0.8374, 0.5255, 0.6085], ["O", 0.5124, 0.9292, 0.4808], ["O", 0.4721, 0.8592, 0.639], ["O", 0.3206, 0.7651, 0.4876], ["O", 0.1193, 0.6023, 0.983], ["O", 0.1272, 0.1813, 0.6511], ["O", 0.265, 0.3197, 0.4827], ["O", 0.5904, 0.6598, 0.453], ["O", 0.7873, 0.9309, 0.9622], ["O", 0.2521, 0.439, 0.6357], ["Mg", 0.218, 0.0065, 0.9143], ["O", 0.5104, 0.4417, 0.5869], ["Mg", 0.7434, 0.7438, 0.6588], ["Al", 0.5942, 0.5075, 0.5451], ["Al", 0.1188, 0.8931, 0.7], ["O", 0.2894, 0.9544, 0.9653], ["Mg", 0.8399, 0.4942, 0.6953], ["Al", 0.5432, 0.6473, 0.7288], ["O", 0.5436, 0.9618, 0.5692], ["O", 0.1968, 0.6328, 0.885], ["O", 0.1146, 0.6469, 0.4623], ["O", 0.8303, 0.4056, 0.811], ["O", 0.3164, 0.3023, 0.5676], ["O", 0.7806, 0.1014, 0.8767], ["Mg", 0.5952, 0.046, 0.5168], ["Mg", 0.7314, 0.815, 0.9121], ["O", 0.4458, 0.722, 0.8655], ["O", 0.4942, 0.9973, 0.7158], ["O", 0.9764, 0.5264, 0.7312], ["O", 0.9671, 0.2571, 0.9467], ["Mg", 0.7591, 0.7152, 0.5452], ["O", 0.4625, 0.3538, 0.778], ["Mg", 0.521, 0.7278, 0.5982], ["O", 0.5305, 0.1762, 0.866], ["O", 0.626, 0.2115, 0.6926], ["Al", 0.1522, 0.5986, 0.8331], ["O", 0.4339, 0.74, 0.9469], ["O", 0.3593, 0.6648, 0.588], ["Mg", 0.8916, 0.7673, 0.8354], ["O", 0.0533, 0.7106, 0.8183], ["O", 0.8801, 0.8547, 0.8857], ["Mg", 0.0699, 0.6226, 0.6881], ["O", 0.0835, 0.0193, 0.731], ["O", 0.131, 0.6577, 0.6291], ["Mg", 0.737, 0.5385, 0.7828], ["Mg", 0.7435, 0.833, 0.759], ["Al", 0.2294, 0.7472, 0.5924], ["O", 0.087, 0.4624, 0.8161], ["O", 0.9328, 0.539, 0.883], ["Mg", 0.3638, 0.5928, 0.9045], ["Al", 0.7791, 0.5351, 0.9004], ["Mg", 0.8416, 0.255, 0.8976], ["O", 0.9025, 0.6448, 0.5672], ["O", 0.4888, 0.2833, 0.9457], ["Mg", 0.6292, 0.0792, 0.9079], ["Mg", 0.9717, 0.7541, 0.6142], ["O", 0.5083, 0.4618, 0.4971], ["O", 0.9946, 0.4777, 0.4917], ["Mg", 0.5948, 0.7266, 0.8315], ["O", 0.3781, 0.2859, 0.6945], ["O", 0.5635, 0.6016, 0.7844], ["Mg", 0.7116, 0.0235, 0.8243], ["O", 0.7262, 0.3881, 0.8938], ["O", 0.3967, 0.1147, 0.6239], ["O", 0.1221, 0.1471, 0.4551], ["Mg", 0.6657, 0.0723, 0.7278], ["O", 0.6744, 0.7192, 0.7148], ["Al", 0.1212, 0.5017, 0.6128], ["Mg", 0.2743, 0.262, 0.6351], ["Mg", 0.0683, 0.1877, 0.7109], ["Mg", 0.5278, 0.2151, 0.8062], ["Mg", 0.2638, 0.7069, 0.7503], ["Mg", 0.5946, 0.4963, 0.6397], ["Mg", 0.9314, 0.0295, 0.7638], ["Al", 0.7948, 0.2945, 0.7718], ["O", 0.0008, 0.0002, 0.499], ["Mg", 0.1228, 0.9305, 0.542], ["O", 0.1599, 0.2777, 0.755], ["O", 0.5878, 0.912, 0.9039], ["O", 0.7819, 0.0845, 0.5447], ["O", 0.6616, 0.6407, 0.6188], ["Mg", 0.8774, 0.9873, 0.6634], ["O", 0.2566, 0.1845, 0.8969], ["Mg", 0.4921, 0.7616, 0.4979]]}, "definitions": "The barrier for holes is the channel's valence edge less the insulator's, and that for electrons is the insulator's conduction edge less the channel's. By our own rule, the glass's valence edge passes over one filled level for every 20 anions, which in oxides usually puts it 0.2 to 0.7 eV under the highest, and with nitrogen can put it further. Its conduction edge passes over up to as many empty levels that are spread over fewer than ten atoms.", "run_times": ["r²SCAN and HSE06 on the channel's crystal in our DFT code (8 atoms): 227 s on 16 vCPUs (AMD EPYC).", "melt, quench and vibrations of the glass with PET-MAD, 6 runs (126 atoms): 2,616 to 4,400 s each on 4 vCPUs (AMD EPYC).", "r²SCAN relaxation of the glass in our DFT code, 6 runs (126 atoms): 61 to 354 s each on 16 vCPUs (AMD EPYC, Intel Xeon).", "levels of the glass in our DFT code, once with HSE06 and twice with dielectric-dependent PBE0, 6 runs (126 atoms): 252 to 393 s each on 16 vCPUs (AMD EPYC, Intel Xeon).", "melt and quench of the insulator on the channel with PET-MAD, 10 runs (251 atoms): 642 to 1,968 s each on 16 vCPUs (AMD EPYC, Intel Xeon).", "r²SCAN relaxation of the stack in our DFT code, 10 runs (251 atoms): 176 to 563 s each on 16 vCPUs (AMD EPYC, Intel Xeon)."]}